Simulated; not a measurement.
{"formula": "Sn3SbTe4", "space_group": "I4/mmm", "property": "optical response and colour of a metal", "method": {"name": "r²SCAN+rVV10", "program": "dft", "known_error": "In our tests on 21 metals, its reflectance near 633 nm missed the measured one by 4 percentage points in the median, but by 19 to 28 in copper, TiN and AuAl₂, and in an earlier test by 38 in VN."}, "notes": ["The spectrum is that of independent particles, without local fields or spin–orbit coupling. The free electrons' damping isn't calculated, but taken as 0.1 eV. The transitions between bands are smeared by 0.1 eV, and their lifetimes, which would smooth peaks and dips, are left out.", "A reflectance is a flat surface's at normal incidence, and the colour is that of its mirror reflection in daylight. They and ε are means over polarisations. The film is free-standing and has that mean ε, and the sunlight is AM1.5G. The sphere is far smaller than the wavelength, and a value for a range is a mean over photon energy. The dip is the lowest clear local minimum from 390 to 750 nm, and its place is only rough.", "The lowest plasmon is taken as the first energy at which ε₁ rises through zero with an ε₂ under 2, or under 5 if that zero is sharp. The strongest peak of energy loss can lie far higher."], "structure": {"cell": {"a": 6.331, "c": 12.552}, "sites": [["Sn", "2a", 0, 0, 0], ["Sn", "4d", 0, 0.5, 0.25], ["Sb", "2b", 0, 0, 0.5], ["Te", "4c", 0, 0.5, 0], ["Te", "4e", 0, 0, 0.2517]], "relaxed_in": "r²SCAN+rVV10", "starting_structure": "a calculated one from the Alexandria database"}, "values": {"unscreened_plasma_energy_of_free_electrons_eV": 4.06, "least_unscreened_plasma_energy_over_polarisations_eV": 3.35, "polarisation_of_plasmon_and_onset": "across c", "lowest_plasmon_eV": 5.49, "interband_onset_eV": null, "reflectance_percent": {"450 nm": 75, "550 nm": 73, "633 nm": 78, "650 nm": 77}, "permittivity_at_633_nm": {"ε1": -29, "ε2": 34}, "dip_in_reflectance": {"wavelength_nm": 500, "reflectance_percent": 72}, "interband_ε2": {"0.5 eV": 40, "0.75 eV": 93, "1 eV": 64, "1.25 eV": 62, "1.5 eV": 56, "2 eV": 30, "3 eV": 11, "5 eV": 1.8}, "plasmonic_quality_−ε1/ε2_at_633_nm": 0.83, "colour_CIELAB": {"L*": 89, "a*": 3, "b*": 0, "C*": 3}, "sunlight_absorbed_by_an_opaque_piece_percent": 27, "daylight_through_a_10_nm_film_percent": 14, "width_of_hyperbolic_range_eV": 0.0, "absorption_of_a_small_sphere_in_water_um2_per_um3": {"400 to 700 nm": 8.8, "700 to 1350 nm": 2.4}, "mean_interband_ε2_from_800_to_2500_nm": 65}, "ground_state": {"method": "r²SCAN+rVV10", "program": "dft", "energy_above_hull_meV_per_atom": 56, "magnetic_order": "none"}, "notes_on_the_results": {"notes": ["The free electrons' plasma energy is 4.06 eV (4.4 across c and 3.3 along c). The plasmon is given for light polarised across c, where the crystal conducts best. That polarisation's ε₁ first rises through zero at 0.48 eV, but with an ε₂ of 44 that is too damped to count as a plasmon. The lowest zero that is sharp, or has little loss, is the plasmon at 5.49 eV. By axis, the lowest plasmons are: 5.49 eV (a zero at 0.48 eV is too damped) across c and 5.46 eV (a zero at 0.46 eV is too damped) along c.", "Up to 8 eV, the mean ε₂ of the transitions between bands has local peaks of 93 at 0.8 eV and 6.1 at 6.9 eV. For light polarised across c, the ε₂ of the transitions between bands is already over 1 at 0.3 eV, the lowest energy that is looked at, so no onset is given. A clear window, in which it stays under 1 just above the plasmon, is looked for only where the plasmon lies under 5 eV.", "Between 0.5 and 5 eV, a small sphere of it in water absorbs with its most prominent peak at 4.76 eV, where its cross-section for each volume is 257 μm² per μm³ and ε is −3.2 + 1.9i for the polarisation that absorbs most. The sphere's plasmon needs ε₁ near −3.5 and a small ε₂.", "From 0.78 eV to 1.34 eV, ε₁ is negative for one polarisation and positive for another, and that is the widest of several such stretches. But to count as hyperbolic it has to be larger in size than ε₂ in both, and no such range is 0.05 eV wide. Within that stretch it comes nearest at 0.88 eV, where ε is −15 + 78i across c and 34 + 63i along c."]}, "run_times": {"this_property": ["r²SCAN+rVV10 single point with independent-particle optics (8 atoms, 245 k-points, 130 bands, k·p interpolation between the k-points): 96 s on 4 vCPUs (AMD EPYC)."]}}